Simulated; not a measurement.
{"formula": "BaNiO2", "space_group": "Cmcm", "property": "point defect", "of": {"defect": "C on O's site"}, "method": {"name": "r²SCAN supercell at one k-point, searched from several starting structures in PBEsol, corrected for its size, and set against HSE06's band edges", "program": "VASP 6.6.1, with our DFT code for the band edges and the permittivity, and pydefect 0.10.1 for the correction", "known_error": "Twenty-four acceptors' levels were 0.26 eV from measured ones on average, and mostly too deep; formation energies were 0.5 eV off for Schottky and Frenkel pairs, nearly all in halides, and a like calculation of neutral oxygen vacancies was 0.8 eV off."}, "notes": ["Charges from 0 to −2 were calculated, in a supercell of 48 atoms whose images lie 9.5 Å apart. There, at one mean-value k-point, away from Γ, VASP relaxed seven defect structures with PBEsol, and then, with r²SCAN, the best at each charge that the defect held. A relaxation stops, often at its first step in the second functional, once it is predicted to gain under 4 meV more in the first or 8 meV in the second, and that gain is counted. One that runs out of steps may have up to 50 meV left. The size correction (after Kumagai and Oba) uses a static permittivity of 11 to 74 by axis.", "O₂ is taken as no richer than at 1000 K and 1 bar, and all else is at 0 K.", "Only the nearest neighbours are listed, so longer bonds may be left out. The host's Ni may turn high-spin beside a defect, which wasn't sought, so lower states may have been missed. In such a compound of Ni, HSE06's gap may be too wide as well as too narrow, and the levels' depths err with it. The edges' error also passes into the formation energies of charged states, and of those with a shallow or localised carrier."], "caution": "Some of these results are doubtful; see the notes after them.", "values": {"host_band_gap_eV": 2.68, "stable_charges": [0, -1], "further_charges_may_be_stable": true, "transition_levels": [{"charges": "0/-1", "above_valence_band_eV": 1.59, "below_conduction_band_eV": 1.09}], "formation_energy_with_fermi_level_at_valence_band_top_eV": {"0": 4.46, "-1": 6.05}, "formation_energy_with_fermi_level_in_mid_gap_eV": 4.46, "growth_for_these_energies": {"favours_the_defect": "most", "chemical_potentials_from_elements_at_0_K_eV": {"C": -1.27, "O": -2.73}, "in_equilibrium_with": ["elemental Ni", "solid BaO from the Materials Project", "solid BaCO₃ from the Materials Project"]}, "unpaired_electrons": {"0": 0, "-1": 1}, "capture_of_a_carrier": {"charge_before": -1, "captures": "hole", "zero_phonon_line_eV": 1.59, "relaxation_energy_eV": 0.48, "mean_phonon_energy_meV": 61, "huang_rhys_factor": 7.8, "classical_barrier_to_nonradiative_capture_eV": 0.65, "emission_peak_if_radiative_eV": 1.11, "emission_width_at_300_K_eV": 0.44}}, "structure": {"cell": {"a": 5.707, "b": 9.254, "c": 4.75}, "sites": [["Ba", "4c", 0, 0.3449, 0.25], ["Ni", "4a", 0, 0, 0], ["O", "8g", 0.2192, 0.0795, 0.25]], "relaxed_in": "r²SCAN", "starting_structure": "a calculated one from the Materials Project"}, "ground_state": {"method": "r²SCAN", "program": "our DFT code", "energy_above_hull_meV_per_atom": 0, "magnetic_order": "none"}, "notes_on_the_results": {"notes": ["Aligned by the mean electrostatic potential, HSE06's valence-band top lies 1.36 eV below r²SCAN's, and its conduction-band bottom 0.50 eV above r²SCAN's, whose gap is 0.82 eV with the supercell's settings. Unless it is said below, a deep level stays put while those edges move, so its depth changes by that edge's shift.", "It isn't clear whether one of its orbitals shifts with a band edge from r²SCAN to HSE06, which leaves its level (−1/−2) unsettled.", "At a charge of −2, it has 2 Ni at 1.82 Å and 2 Ba at 2.76 to 2.87 Å, where O had 2 Ni at 1.88 Å and 2 Ba at 2.70 to 2.76 Å. At a charge of −1, with one unpaired electron and 49% of the atoms' spin on one C, it has 2 Ni at 1.82 Å and 2 Ba at 2.77 to 2.81 Å, where O had 2 Ni at 1.88 Å and 2 Ba at 2.70 to 2.76 Å. At a charge of 0, it has 2 Ni at 1.76 Å and 2 Ba at 2.80 to 2.83 Å, where O had 2 Ni at 1.88 Å and 2 Ba at 2.70 to 2.76 Å.", "At a charge of −1 the defect can capture a hole from the valence-band top, which frees 1.59 eV. The atoms then move, by 1.5 amu^½ Å in mass-weighted distance, and give 0.48 eV to phonons, so the emission peaks at 1.11 eV. Of that relaxation, 0.31 eV is the correction for the cell's size, mostly for the ions' polarisation beyond it. The motion and its forces are only those within the cell. By the forces that set off that motion, the phonons' mean energy is 61 meV, and so the Huang–Rhys factor is 7.8. That makes the band 0.40 eV wide at half its height in the cold, and 0.44 eV at 300 K. The two states' parabolas cross 0.65 eV up, which is the classical barrier to capture without light. Any error in HSE06's gap passes into these energies. Stiff modes rule the phonons' mean energy, so the Huang–Rhys factor is a lower bound. In our tests in GaN, this method's emission peaks were 0.15 to 0.9 eV too low.", "This method has missed carriers that trap themselves on low-spin Co in its oxides, so it may miss one on Ni here, and a level near a band edge may in truth be deeper. No run was made at a positive charge, since the search stops where PBEsol shows no level of the defect's own for more holes, so such a state isn't ruled out. Not every starting structure settled in the search for a distortion that traps a hole at a charge of −2, so a lower state at a charge of −1 may have been missed.", "The energy at a charge of −2 turns on whether one of its orbitals shifts with a band edge from r²SCAN to HSE06, so neither that nor its levels are settled. Whether a charge more negative than −1 is stable isn't known, since that turns on an energy that this method can't give.", "These numbers aren't settled, and are only for information. With the Fermi level at the valence-band top, the formation energy came out at 8.55 eV at a charge of −2. Counted from the valence-band top, the runs put the level (−1/−2) at 2.50 eV.", "The remaining notes are on the crystal's structure and ground state.", "At its size, the gap in r²SCAN is typically 20 to 40% too narrow, by our tests, and can be under half the real one."]}, "run_times": {"this_property": ["Our DFT code, r²SCAN single point (8 atoms, 72 k-points): 6 s on 4 vCPUs (AMD EPYC).", "Our DFT code, HSE06 single point with band energies (8 atoms, 126 k-points, bands at 5 k-points): 72 s on 16 vCPUs (AMD EPYC).", "Our DFT code, r²SCAN single point with band energies (8 atoms, 180 k-points, bands at 4 k-points): 7 s on 4 vCPUs (AMD EPYC).", "Our DFT code, r²SCAN DFPT Γ-point phonons, permittivity and Born charges with their ground state (8 atoms, 216 k-points, further k-points of its own for the field's response): 41 s on 16 vCPUs (AMD EPYC).", "Our DFT code, r²SCAN DFPT Γ-point phonons with their ground state (8 atoms, 756 k-points): 35 s on 16 vCPUs (AMD EPYC).", "pydefect, finite-size charge corrections, 7 runs: 2 to 3 s each on 4 vCPUs (AMD EPYC), summing to 17 s.", "Its runs, timed or not, include those on the perfect crystal, and any on an element, but not those behind its hull of competing phases."]}}